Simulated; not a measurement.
{"formula": "MnRuPtZn", "space_group": "F-43m", "property": "magnetic moments under pressure", "method": {"name": "r²SCAN, from cells of slightly less and more volume with the shape and atoms relaxed, at 0 K", "program": "dft", "known_error": "In our tests of r²SCAN on three strongly magnetic metals, the net moment's fall with pressure was within 12% of the measured one in two of them, but three times too small in YFe₂, and in 29 crystals whose d ln m/d ln V was 1 or more, another meta-GGA found no magnetic order in half, and typically differed by a factor of two in the rest."}, "notes": ["The values leave out spin–orbit coupling.", "The remaining notes are on the crystal's structure and ground state.", "r²SCAN can give a metal moments that are too large, or that the real one lacks, and can choose the wrong order."], "values": {"log_moment_slope_with_log_volume": 0.74, "hydrostatic_bulk_modulus_GPa": 198}, "structure": {"cell": {"a": 6.042}, "sites": [["Mn", "4a", 0, 0, 0], ["Ru", "4c", 0.25, 0.25, 0.25], ["Pt", "4d", 0.75, 0.75, 0.75], ["Zn", "4b", 0.5, 0.5, 0.5]], "relaxed_in": "r²SCAN", "starting_structure": "a calculated one from the Alexandria database"}, "ground_state": {"method": "r²SCAN", "program": "dft", "energy_above_hull_meV_per_atom": 81, "magnetic_order": "antiferromagnetic"}, "notes_on_the_results": {"notes": ["With 2% less and more volume (steps of 0.02 in ln V), and the shape and atoms relaxed, in the same magnetic order, the pressure changes by +4.16 and −3.75 GPa, which is a bulk modulus of 198 GPa.", "The integral of the spin density's size, which is 1.09 μB per atom, changes by −1.47% when squeezed and by +1.48% when stretched, so d ln m/d ln V is 0.74."]}, "run_times": {"this_property": ["r²SCAN relaxation in a fixed cell, 5 runs (8 atoms, 864 k-points, spin-polarised): from 9 s (1 step) to 32 s (3 steps) on 16 vCPUs, summing to 91 s."]}}